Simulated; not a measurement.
{"formula": "CaHfTi2O7", "space_group": "P-1", "property": "point defect", "of": {"defect": "N on O's site", "site": ["O", "2i", 0.0666, 0.2226, 0.7858]}, "method": {"name": "HSE06 supercell at one k-point, with the atoms held where r²SCAN left them after a search in PBEsol, and corrected for its size", "program": "VASP 6.6.1, with our DFT code for the band gap and the permittivities, and pydefect 0.10.1 for the correction"}, "notes": ["Charges from +3 to −1 were calculated, in a supercell of 132 atoms whose images lie 12.4 Å apart. There, at one mean-value k-point, away from Γ, VASP relaxed 18 defect structures with PBEsol, and then, with r²SCAN, the best at each charge that the defect held. A relaxation stops, often at its first step in the second functional, once it is predicted to gain under 4 meV more in the first or 8 meV in the second, and that gain is counted. One that runs out of steps may have up to 50 meV left. The size correction (after Kumagai and Oba) uses a static permittivity of 37 to 56 by axis. Of three sites it is on the one that is lowest at a charge of −1, by 0.34 and 0.47 eV in PBEsol. Its other charges were started only there, and on another site its levels may differ. Of the 14 sites that O has, only three were calculated.", "In such a compound of Ti, HSE06's gap may be too wide as well as too narrow, and the levels' depths err with it.", "The remaining notes are on the crystal's structure and ground state.", "In a wide-gap oxide of Ti, V, Nb, Ta, Mo or W, the gap in r²SCAN is typically 0 to 15% below the measured edge of absorption, by our tests."], "caution": "Some of these results are doubtful; see the notes after them.", "values": {"host_band_gap_eV": 4.63, "stable_charges": [3, 1, -1], "further_charges_may_be_stable": true, "transition_levels": [{"charges": "+3/+1", "above_valence_band_eV": 1.96, "below_conduction_band_eV": 2.67}, {"charges": "+1/-1", "above_valence_band_eV": 2.1, "below_conduction_band_eV": 2.53}]}, "structure": {"cell": {"a": 7.188, "b": 7.216, "c": 11.335, "alpha": 81.03, "beta": 80.87, "gamma": 60.64}, "sites": [["Ca", "2i", 0.0002, 0.2451, 0.0095], ["Ca", "2i", 0.2527, 0.4995, 0.4998], ["Hf", "2i", 0.2544, 0.9989, 0.4756], ["Hf", "2i", 0.4993, 0.7551, 0.9739], ["Ti", "2i", 0.0838, 0.4774, 0.2531], ["Ti", "2i", 0.1272, 0.8768, 0.2454], ["Ti", "2i", 0.3589, 0.6341, 0.7475], ["Ti", "2i", 0.374, 0.1287, 0.7515], ["O", "2i", 0.0381, 0.882, 0.4178], ["O", "2i", 0.0666, 0.2226, 0.7858], ["O", "2i", 0.0775, 0.838, 0.7825], ["O", "2i", 0.1111, 0.3256, 0.4015], ["O", "2i", 0.1655, 0.3927, 0.1032], ["O", "2i", 0.2111, 0.8764, 0.0706], ["O", "2i", 0.2444, 0.4458, 0.7219], ["O", "2i", 0.2991, 0.5553, 0.2784], ["O", "2i", 0.3397, 0.9248, 0.2933], ["O", "2i", 0.3774, 0.1166, 0.5823], ["O", "2i", 0.3798, 0.705, 0.5734], ["O", "2i", 0.3808, 0.1247, 0.9207], ["O", "2i", 0.3841, 0.5344, 0.9163], ["O", "2i", 0.4438, 0.8353, 0.792]], "relaxed_in": "r²SCAN", "starting_structure": "a guess, made by putting other elements into another crystal's structure, and relaxing or resizing it with learned potentials"}, "ground_state": {"method": "r²SCAN", "program": "our DFT code", "energy_above_hull_meV_per_atom": 0, "magnetic_order": "none"}, "notes_on_the_results": {"notes": ["VASP then ran HSE06 on five of the defect's structures and on the perfect cell, with the atoms held. Those are the states that were stable in r²SCAN or might become so, and the hybrid hasn't tested any other charge. The valence-band top is the perfect cell's highest level, moved by r²SCAN's step from its k-point to the true top, and the gap of 4.6 eV is HSE06's by our DFT code. These values leave out spin–orbit coupling, which hardly changes the ground state's gap.", "As the Fermi level rises through the gap, the defect's charge goes from +3 to +1, then −1. (+3/+1) lies 1.96 eV above the valence-band top and 2.67 eV below the conduction-band bottom. It takes more than one electron at once (negative U), and there the charge +2 lies 0.36 eV higher. (+1/−1) lies 2.10 eV above the valence-band top and 2.53 eV below the conduction-band bottom. It takes more than one electron at once (negative U), and there the charge 0 lies 0.79 eV higher.", "Counting from the valence-band top, the study from r²SCAN's energies, in the same gap, has (+3/+1) at 1.85 eV; (+1/−1) at 1.95 eV.", "At a charge of −1, it has 3 Ti at 1.89 Å, where O had 3 Ti at 1.90 to 1.96 Å. At a charge of +1, it has 1 O at 1.43 Å and 3 Ti at 1.98 to 2.02 Å, where O had 3 Ti at 1.90 to 1.96 Å, and lies 0.8 Å off the site, and one O atom has moved 0.8 Å towards the defect's site. At a charge of +3, it has 2 O at 1.41 Å, where O had 3 Ti at 1.90 to 1.96 Å (of which 3 Ti are now 2.12 to 2.44 Å away), and lies 1.5 Å off the site.", "No charge more positive than +3 was calculated, though it may reach one, so a level may be missing. Only the nearest neighbours are listed, so longer bonds may be left out."], "on_the_method": {"known_error": "Only two deep acceptors' levels were checked, which were 0.06 and 0.13 eV deeper than measured."}}, "run_times": {"this_property": ["Our DFT code, r²SCAN single point (44 atoms, 24 k-points): 7 s on 16 vCPUs (AMD EPYC).", "Our DFT code, HSE06 single point with band energies (44 atoms, 12 k-points, bands at 5 k-points): 4.2 min on 16 vCPUs (AMD EPYC).", "Our DFT code, r²SCAN single point with band energies (44 atoms, 48 k-points, bands at 4 k-points): 13 s on 16 vCPUs (AMD EPYC).", "Our DFT code, r²SCAN DFPT Γ-point phonons, permittivity and Born charges with their ground state (44 atoms, 24 k-points, further k-points of its own for the field's response): 12 min on 16 vCPUs (Intel Xeon).", "pydefect, finite-size charge corrections, 23 runs: 2 to 4 s each on 4 vCPUs, summing to 51 s.", "Its runs, timed or not, include those on the perfect crystal, and the semilocal search for the defect's structures."]}}